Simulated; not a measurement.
{"formula": "YZr2Cu4Ge4", "space_group": "Immm", "property": "Bader charges", "method": {"name": "r²SCAN, with Bader's analysis of the density", "program": "our DFT code", "known_error": "In our tests on over 100 crystals, our DFT code's and VASP's mean charges of an element differed by 0.01 e in the median, and by about 0.3 e at most, in perchlorates, where our DFT code's match a calculation with all the electrons."}, "notes": ["Sites are numbered by element in the order of the structure's list, and are given only where an element's atoms differ by 0.05 e or more.", "A Bader charge is not an oxidation state: in a salt it's usually smaller, and in an alloy it also counts how the atoms share the space.", "Our own script averages the atoms' charges, and gives any maximum of the density on a bond between two like atoms of a non-metal or metalloid to those atoms.", "Electrons between the atoms, as in an electride, count as an atom's unless the density has a maximum there."], "values": {"mean_charges_e": {"Y": 1.62, "Zr": 1.53, "Cu": -0.24, "Ge": -0.93}, "charges_of_unlike_sites_e": {"Ge1": -1.15, "Ge2": -0.72}, "mean_basin_volumes_Å3": {"Y": 15.1, "Zr": 14.8, "Cu": 13.8, "Ge": 19.8}}, "structure": {"cell": {"a": 4.02, "b": 6.657, "c": 13.384}, "sites": [["Y", "2a", 0, 0, 0], ["Zr", "4j", 0.5, 0, 0.3752], ["Cu", "8l", 0, 0.3087, 0.3282], ["Ge", "4h", 0, 0.1897, 0.5], ["Ge", "4i", 0, 0, 0.2204]], "relaxed_in": "r²SCAN", "starting_structure": "a calculated one, made by putting other elements into a structure from the Materials Project or the Crystallography Open Database and relaxing it with the learned potential PET-OMat"}, "ground_state": {"method": "r²SCAN", "program": "our DFT code", "energy_above_hull_meV_per_atom": 31, "magnetic_order": "none"}, "run_times": {"this_property": ["Our DFT code, r²SCAN single point with Bader charges (11 atoms, 480 k-points): 55 s on 4 vCPUs (AMD EPYC)."]}}